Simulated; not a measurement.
{"formula": "PrSF", "space_group": "P4/nmm", "property": "infrared spectrum", "method": {"name": "r²SCAN, from the harmonic vibrations at Γ and the Born charges", "program": "our DFT code", "known_error": "In our tests of r²SCAN on 200 measured infrared and Raman lines of 41 crystals, half of the frequencies were within 1.6% and nine in ten within 7%, soft ones worst, but no intensity was compared with a measurement; none of those tests used our PAW files with 4f in the core."}, "notes": ["By symmetry, the optical modes are 2A1g + B1g + 3Eg, seen in Raman spectra alone; and 2A2u + 2Eu, seen in infrared spectra alone.", "Only a few kinds of bond are examined in naming a mode's motion, so it may also stretch others.", "The lines are at their harmonic, transverse frequencies. Stability away from Γ wasn't calculated. Intensities are areas, averaged over directions and for a mole of the formula as it's written. A relative one has the largest as 100, and is null where symmetry forbids the line. Brackets give the direction of the field that is absorbed. Only the main shares of the kinetic energy are given.", "The remaining notes are on the crystal's structure and ground state.", "Pr is calculated as trivalent, with its 4f electrons held in the core, so their moment and levels are left out. Its PAW file is pslibrary's, regenerated with an added f projector that was set by agreement with VASP.", "Pr's filled 4f level can really lie above the anions' bands, and narrow the gap greatly.", "The gap in r²SCAN is typically 20 to 30% too narrow, by our tests."], "structure": {"origin_choice": 2, "cell": {"a": 3.988, "c": 6.969}, "sites": [["Pr", "2c", 0.25, 0.25, 0.2285], ["S", "2c", 0.25, 0.25, 0.6495], ["F", "2a", 0.75, 0.25, 0]], "relaxed_in": "r²SCAN", "starting_structure": "a measured one from the Crystallography Open Database"}, "values": {"infrared_active_lines": 4, "strongest_line_cm-1": 204, "its_intensity_km_per_mol": 840, "total_intensity_km_per_mol": 1353, "highest_polar_longitudinal_frequency_cm-1": 405, "lines": [{"frequency_cm-1": 94, "symmetry": "Eg", "relative_intensity": null, "raman_active": true, "kinetic_energy": "Pr 94%"}, {"frequency_cm-1": 168, "symmetry": "A1g", "relative_intensity": null, "raman_active": true, "kinetic_energy": "Pr 100%"}, {"frequency_cm-1": 199, "symmetry": "A2u (∥ c)", "relative_intensity": 43, "raman_active": false, "kinetic_energy": "S 53%, Pr 26%, F 20%"}, {"frequency_cm-1": 204, "symmetry": "Eu (⊥ c)", "relative_intensity": 100, "raman_active": false, "kinetic_energy": "S 71%, Pr 24%"}, {"frequency_cm-1": 213, "symmetry": "Eu (⊥ c)", "relative_intensity": 7, "raman_active": false, "kinetic_energy": "F 85%", "motion": "stretches Pr–F"}, {"frequency_cm-1": 237, "symmetry": "Eg", "relative_intensity": null, "raman_active": true, "kinetic_energy": "S 90%"}, {"frequency_cm-1": 263, "symmetry": "A1g", "relative_intensity": null, "raman_active": true, "kinetic_energy": "S 100%"}, {"frequency_cm-1": 266, "symmetry": "B1g", "relative_intensity": null, "raman_active": true, "kinetic_energy": "F 100%", "motion": "stretches Pr–F"}, {"frequency_cm-1": 296, "symmetry": "Eg", "relative_intensity": null, "raman_active": true, "kinetic_energy": "F 95%", "motion": "stretches Pr–F"}, {"frequency_cm-1": 348, "symmetry": "A2u (∥ c)", "relative_intensity": 10, "raman_active": false, "kinetic_energy": "F 70%, S 30%", "motion": "stretches Pr–F"}]}, "ground_state": {"method": "r²SCAN", "program": "our DFT code", "energy_above_hull_meV_per_atom": 0, "magnetic_order_without_4f_moments": "none"}, "notes_on_the_results": {"notes": ["The Born charges, as means over directions and each element's atoms, are 4.06 for Pr, −2.38 for S and −1.68 for F. A line's dipole needn't follow from the mean Born charges, since their principal values run from −2.77 to −1.60 for S and from −2.29 to −1.38 for F."]}, "run_times": {"this_property": ["Our DFT code, r²SCAN DFPT Γ-point phonons, permittivity and Born charges with their ground state (6 atoms, 128 k-points, 128-point k-mesh for the field's response in a reduced basis, 480-point k-mesh for the sum of the electric susceptibility): 2.1 min on 4 vCPUs (AMD EPYC)."]}}